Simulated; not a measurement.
{"formula": "NaLiMoO4", "space_group": "Cmcm", "property": "electric field gradients and quadrupole couplings", "method": {"name": "r²SCAN", "program": "dft", "known_error": "In our tests on 74 crystals, 83 quadrupole couplings of various elements lay typically 10% from the measured ones, and within 25% four times in five, though small ones can be far off."}, "notes": ["The gradients are for atoms at rest. Vzz is the tensor's principal value of largest size. A coupling is the size of eQVzz/h, for the isotope's tabulated quadrupole moment Q (Stone, IAEA, INDC(NDS)-0833, 2021). A site's number counts its element's sites in the structure's order.", "The remaining notes are on the crystal's structure and ground state.", "In a wide-gap oxide of Ti, V, Nb, Ta, Mo or W, the gap in r²SCAN is typically 0 to 15% below the measured edge of absorption, by our tests."], "caution": "Some of these results are doubtful; see the notes after them.", "structure": {"cell": {"a": 6.26, "b": 9.247, "c": 6.461}, "sites": [["Na", "4a", 0, 0, 0], ["Li", "4c", 0, 0.3391, 0.25], ["Mo", "4c", 0, 0.6362, 0.25], ["O", "8f", 0, 0.2567, 0.5234], ["O", "8g", 0.2197, 0.5153, 0.25]], "relaxed_in": "r²SCAN", "starting_structure": "a calculated one from the Alexandria database"}, "values": {"sites": {"Na": {"Vzz_1e21_V_per_m2": 0.51, "asymmetry": 0.31, "Vzz_axis": "along c", "isotope": "23Na", "quadrupole_coupling_size_MHz": 1.28, "highest_NQR_line_MHz": 0.649}, "Li": {"Vzz_1e21_V_per_m2": -0.2, "asymmetry": 0.03, "isotope": "7Li", "quadrupole_coupling_size_MHz": 0.197, "highest_NQR_line_MHz": 0.099}, "Mo": {"Vzz_1e21_V_per_m2": 6.1, "asymmetry": 0.58, "isotope": "95Mo", "quadrupole_coupling_size_MHz": 3.25, "highest_NQR_line_MHz": 0.921}, "O1": {"Vzz_1e21_V_per_m2": 1.88, "asymmetry": 0.13, "isotope": "17O", "quadrupole_coupling_size_MHz": 1.16, "highest_NQR_line_MHz": 0.348}, "O2": {"Vzz_1e21_V_per_m2": -1.9, "asymmetry": 0.9, "isotope": "17O", "quadrupole_coupling_size_MHz": 1.18, "highest_NQR_line_MHz": 0.317}}}, "ground_state": {"method": "r²SCAN", "program": "dft", "energy_above_hull_meV_per_atom": 33, "magnetic_order": "none"}, "notes_on_the_results": {"notes": ["Where the asymmetry is near 1, Vzz's sign and axis say little."]}, "run_times": {"this_property": ["r²SCAN single point with electric field gradients (14 atoms, 192 k-points): 15 s on 4 vCPUs (Intel Xeon)."]}}